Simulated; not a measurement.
{"formula": "ZnMnGa4Se8", "space_group": "C2", "property": "magnetic ordering temperature, exchange couplings and magnons", "method": {"name": "r²SCAN+rVV10 fit to collinear orders' energies, with a classical Monte Carlo", "program": "The DFT code and UppASD 6.0.2", "known_error": "On insulators in our tests, it came within a quarter of the measured ordering temperature for 8 of 17, and was mostly too high."}, "notes": ["These values belong to the calculated collinear order, which may well not be the real one, and another order would have others.", "The couplings are from the energies of collinear orders, with the relaxed crystal held. 10 runs were made, in cells of up to 28 atoms. The k-meshes have 16 to 18 points.", "The Curie–Weiss temperature is much rougher than an ordering temperature, and can have the wrong sign where couplings compete.", "With the same couplings, quantum spins S would have mean-field and Curie–Weiss temperatures (S + 1)/S times as large as these classical ones.", "For Cr, Mn, Fe and Ni, r²SCAN's couplings are about 1.2 to 2.2 times too strong (judging by Alaei et al., arXiv:2504.15764). Classical spins order too low, which partly hides that in the temperature.", "The remaining notes are on the crystal's structure and ground state.", "Without a U, the gap in r²SCAN+rVV10 of a compound with moments on an open d shell can be several times too narrow.", "r²SCAN+rVV10 can choose the wrong magnetic order, or give one to a crystal that really has none."], "caution": "Some of these results are doubtful; see the notes after them.", "values": {"neel_temperature_K": null}, "structure": {"cell": {"a": 7.892, "b": 10.853, "c": 7.894, "beta": 90.03}, "sites": [["Zn", "2a", 0, 0, 0], ["Mn", "2b", 0, 0.4986, 0.5], ["Ga", "2a", 0, 0.4984, 0], ["Ga", "2b", 0, 0.0002, 0.5], ["Ga", "4c", 0.2497, 0.2494, 0.7533], ["Se", "4c", 0.0103, 0.8673, 0.7467], ["Se", "4c", 0.0125, 0.3633, 0.2413], ["Se", "4c", 0.2425, 0.1354, 0.4904], ["Se", "4c", 0.2455, 0.6313, 0.9871]], "relaxed_in": "r²SCAN+rVV10", "starting_structure": "a calculated one from the Alexandria database"}, "ground_state": {"method": "r²SCAN+rVV10", "program": "dft", "energy_above_hull_meV_per_atom": 1, "magnetic_order": "antiferromagnetic"}, "notes_on_the_results": {"notes": ["The fit is too poor for any of the figures below to be given as a value. Such a misfit comes from couplings of more than two spins, from orbitals that are filled differently in different orders, or from longer couplings than could be fitted.", "They are fitted to E = −Σ J e·e over pairs of unit vectors, so a positive J favours parallel spins. There are 3 couplings, out to 7.9 Å, which take in those of longer bonds. The fit misses the energies by 0.51 meV per spin, where those energies span 8.4 meV per spin. The spins are Mn 5.0 μB, by the orders' net moments.", "The chief couplings in meV, each with the first atom's number of such neighbours and how their spins lie: Mn–Mn −0.38 (4 at 6.71 Å, half opposed), −1.97 (2 at 7.89 Å, opposed), −1.76 (2 at 7.89 Å, opposed).", "All of one atom's couplings add up to: Mn +7.45 meV. In such a sum each counts as positive where it favours this order. In the model, parallel spins lie 8.2 meV per spin above this order, with the structure held.", "Cooled in UppASD, the model ends in a spiral or canted state, 0.04 meV per spin below this order. That gain is 0.9% of the cooled state's energy. In that state the Mn–Mn pairs at 6.71 Å that are parallel in this order have a mean cosine of +0.17, and the Mn–Mn pairs at 6.71 Å that are opposed in this order have a mean cosine of −0.42. The gain is under twice what the fit misses its own energies by, so it doesn't show which state is really lower.", "In a classical Monte Carlo (UppASD) the cooled state orders at 14 K, against 29 K in mean field. That state isn't the collinear order that was calculated, but is nearly level with it and has no net moment either. The Curie–Weiss temperature is −35 K for these classical spins."]}, "run_times": {"this_property": ["r²SCAN+rVV10 single point, 10 runs (28 atoms, spin-polarised): from 15 s (16 k-points) to 23 s (18 k-points) on 16 vCPUs (AMD EPYC), summing to 3.1 min.", "UppASD, classical Heisenberg Monte Carlo temperature scan with the model's ground state and spin waves (2 spins and 8 couplings per cell, supercells of some thousands of spins): 85 s on 16 vCPUs (AMD EPYC).", "Together these used 72 vCPU-minutes."]}}